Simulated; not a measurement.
{"formula": "Mg3Pd2Sn", "space_group": "P4/mmm", "property": "optical response and colour of a metal", "method": {"name": "r²SCAN", "program": "dft", "known_error": "In our tests on 21 metals, its reflectance near 633 nm missed the measured one by 4 percentage points in the median, but by 19 to 28 in copper, TiN and AuAl₂, and in an earlier test by 38 in VN."}, "notes": ["The spectrum is that of independent particles, without local fields or spin–orbit coupling. The free electrons' damping isn't calculated, but taken as 0.1 eV. The transitions between bands are smeared by 0.1 eV, and their lifetimes, which would smooth peaks and dips, are left out.", "A reflectance is a flat surface's at normal incidence, and the colour is that of its mirror reflection in daylight. They and ε are means over polarisations. The film is free-standing and has that mean ε, and the sunlight is AM1.5G. The sphere is far smaller than the wavelength, and a value for a range is a mean over photon energy.", "The lowest plasmon is taken as the first energy at which ε₁ rises through zero with an ε₂ under 2, or under 5 if that zero is sharp. The strongest peak of energy loss can lie far higher. Over 8 eV ε₁ often grazes zero, so the plasmon can be many eV wide, and another zero could have counted. Its energy hasn't been tested against measurement."], "values": {"unscreened_plasma_energy_of_free_electrons_eV": 7.09, "least_unscreened_plasma_energy_over_polarisations_eV": 6.5, "polarisation_of_plasmon_and_onset": "across c", "lowest_plasmon_eV": 9.84, "interband_onset_eV": null, "reflectance_percent": {"450 nm": 69, "550 nm": 78, "633 nm": 81, "650 nm": 80}, "permittivity_at_633_nm": {"ε1": -22, "ε2": 16}, "interband_ε2": {"0.5 eV": 44, "0.75 eV": 43, "1 eV": 48, "1.25 eV": 37, "1.5 eV": 26, "2 eV": 14, "3 eV": 7.5, "5 eV": 3.8}, "plasmonic_quality_−ε1/ε2_at_633_nm": 1.4, "colour_CIELAB": {"L*": 91, "a*": -2, "b*": 7, "C*": 8}, "sunlight_absorbed_by_an_opaque_piece_percent": 22, "daylight_through_a_10_nm_film_percent": 27, "width_of_hyperbolic_range_eV": 0.0, "absorption_of_a_small_sphere_in_water_um2_per_um3": {"400 to 700 nm": 18, "700 to 1350 nm": 2.6}, "mean_interband_ε2_from_800_to_2500_nm": 39}, "structure": {"cell": {"a": 3.111, "c": 11.323}, "sites": [["Mg", "1a", 0, 0, 0], ["Mg", "2g", 0, 0, 0.2877], ["Pd", "2h", 0.5, 0.5, 0.1457], ["Sn", "1d", 0.5, 0.5, 0.5]], "relaxed_in": "r²SCAN", "starting_structure": "a calculated one from the Alexandria database"}, "ground_state": {"method": "r²SCAN", "program": "dft", "energy_above_hull_meV_per_atom": 43, "magnetic_order": "none"}, "notes_on_the_results": {"notes": ["The free electrons' plasma energy is 7.09 eV (7.4 across c and 6.5 along c). The plasmon is given for light polarised across c, where the crystal conducts best. With the transitions between bands, the lowest plasmon lies at 9.84 eV, where that polarisation's ε₁ rises through zero and ε₂, with the free electrons' part, is 1.5.", "For light polarised across c, the ε₂ of the transitions between bands is already over 1 at 0.3 eV, the lowest energy that is looked at, so no onset is given. A clear window, in which it stays under 1 just above the plasmon, is looked for only where the plasmon lies under 5 eV.", "At 633 nm, depending on the polarisation, it reflects 83% across c and 75% along c, a contrast of 9 points by the unrounded values.", "The absorption of a small sphere of it in water has no strong, clear peak between 0.5 and 5 eV, but rises to 139 μm² per μm³ by 5 eV. The sphere's plasmon needs ε₁ near −3.5 and a small ε₂."]}, "run_times": {"this_property": ["r²SCAN single point with independent-particle optics (6 atoms, 588 k-points, 147-point k-mesh for the optics, 84 bands, k·p interpolation between the k-points): 50 s on 4 vCPUs (AMD EPYC)."]}}